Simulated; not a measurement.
{"formula": "CeCr2Al20", "space_group": "Fd-3m", "property": "Raman spectrum", "method": {"name": "harmonic modes at Γ, from force constants by displacements in r²SCAN", "program": "The DFT code, with our own scripts for the modes and their symmetries", "known_error": "In our tests on 8 metals, half of 23 measured Raman lines were met within 2.1%, but three were 13 to 15% off."}, "notes": ["The lines' areas aren't calculated.", "Scattering by magnons is left out.", "The k-points can move a metal's low modes far: in our tests a denser mesh raised one by half in one metal, and made a large imaginary one real in another.", "The remaining notes are on the crystal's structure and ground state.", "r²SCAN leaves the 4f electron of trivalent Ce at the Fermi level, which can make an insulator a metal. A partly filled 4f shell has several states in r²SCAN, and a calculation can end in one that is up to 0.1 eV per atom above the lowest.", "r²SCAN can give a metal moments that are too large, or that the real one lacks, and can choose the wrong order."], "caution": "Some of these results are doubtful; see the notes after them.", "values": {"lines_allowed_by_symmetry": 16, "strongest_line_cm-1": null, "strongest_line_percent_of_area": null, "strongest_line_efficiency_1e-9_per_cm_per_sr": null, "total_efficiency_1e-9_per_cm_per_sr": null, "lines": [{"frequency_cm-1": 116, "symmetry": "T2g", "kinetic_energy_and_motion": "Ce 93%"}, {"frequency_cm-1": 161, "symmetry": "Eg", "kinetic_energy_and_motion": "Al 100%"}, {"frequency_cm-1": 173, "symmetry": "T2g", "kinetic_energy_and_motion": "Al 97%"}, {"frequency_cm-1": 202, "symmetry": "T2g", "kinetic_energy_and_motion": "Al 98%"}, {"frequency_cm-1": 217, "symmetry": "Eg", "kinetic_energy_and_motion": "Al 100%"}, {"frequency_cm-1": 233, "symmetry": "T2g", "kinetic_energy_and_motion": "Al 99%"}, {"frequency_cm-1": 260, "symmetry": "T2g", "kinetic_energy_and_motion": "Al 99%"}, {"frequency_cm-1": 279, "symmetry": "A1g", "kinetic_energy_and_motion": "Al 100%"}, {"frequency_cm-1": 287, "symmetry": "Eg", "kinetic_energy_and_motion": "Al 100%"}, {"frequency_cm-1": 310, "symmetry": "T2g", "kinetic_energy_and_motion": "Al 100%"}, {"frequency_cm-1": 322, "symmetry": "A1g", "kinetic_energy_and_motion": "Al 100%"}, {"frequency_cm-1": 324, "symmetry": "T2g", "kinetic_energy_and_motion": "Al 100%"}, {"frequency_cm-1": 334, "symmetry": "T2g", "kinetic_energy_and_motion": "Al 100%"}, {"frequency_cm-1": 335, "symmetry": "Eg", "kinetic_energy_and_motion": "Al 100%"}, {"frequency_cm-1": 385, "symmetry": "A1g", "kinetic_energy_and_motion": "Al 100%"}, {"frequency_cm-1": 405, "symmetry": "T2g", "kinetic_energy_and_motion": "Al 100%"}], "optical_modes_by_where_symmetry_allows_them": {"Raman": "3A1g + 4Eg + 9T2g", "infrared": "12T1u", "neither Raman nor infrared": "A1u + A2g + 5A2u + 6Eu + 6T1g + 8T2u"}}, "structure": {"origin_choice": 2, "cell": {"a": 14.375}, "sites": [["Ce", "8a", 0.125, 0.125, 0.125], ["Cr", "16d", 0.5, 0.5, 0.5], ["Al", "16c", 0, 0, 0], ["Al", "48f", 0.4894, 0.125, 0.125], ["Al", "96g", 0.0584, 0.0584, 0.3263]], "relaxed_in": "r²SCAN", "starting_structure": "a measured one from the Crystallography Open Database"}, "ground_state": {"method": "r²SCAN", "program": "dft", "energy_above_hull_meV_per_atom": 0, "magnetic_order": "ferromagnetic"}, "notes_on_the_results": {"notes": ["In r²SCAN the crystal has no gap, so any laser would be in resonance.", "A separate calculation of its harmonic spectrum, by frozen waves, found no imaginary mode at its own wavevectors."]}, "run_times": {"this_property": ["r²SCAN finite-difference Γ-point phonons with their ground state (46 atoms, 5×5×5 k-mesh, spin-polarised): 62 min on 16 vCPUs (Intel Xeon)."]}}